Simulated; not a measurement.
{"what": "Modifying a surface, as before an etch: added Cl, on bare Mo(100)", "coverage": "4 Cl atoms in the cell, which is 5.1 per nm², or 1/2 for each (1×1) cell of the unreconstructed face", "series": "The coverage changes, through 1, 2, 4, 6, 8, 12 and 16 in the cell.", "method": "Plane-wave PAW DFT in our DFT code, with a smooth cutoff centred on 570 eV, a shifted 4×4 mesh, a dipole correction, and Gaussian smearing of 0.2 eV, extrapolated to zero. Slabs and gases were relaxed in r²SCAN+rVV10. RPBE and rev-vdW-DF2 are single points on the r²SCAN+rVV10 structures and lattice, and of those only rev-vdW-DF2 has dispersion. The cell keeps the untreated lattice, so a modified layer can be strained. Energies have no zero-point, thermal or spin–orbit terms, and none is a barrier. Each slab's energy had a search for lower electronic states, spin-polarised ones included. Each gas is the lowest of a few shapes, in each functional's own lowest spin, which needn't be the measured ground state.", "starting_surface": "Mo₅₆, over 79.1 Å². The slab was cut from the bulk crystal, with 7 atomic layers. The lowest 2 are held at the bulk's places. It lacks any reconstruction that needs a larger cell or another number of atoms, which the real clean face can have.", "search": "Basin hopping with short anneals, on the learned potentials PET-MAD-XS and PET-MAD-S (1.6), which have no spin, tried 8,140 structures, with the added atoms on the surface, in its bonds and beneath it. The lowest structures with other added elements were also tried here, first on a learned potential. The surface's own atoms could move, but none was added or lost. A structure didn't count if a molecule had come off, if two like added atoms had bonded, if one lay among the held atoms, or if it stood over 6 Å above the starting top. DFT calculated 16 of them and relaxed 2, with PET-MAD-S choosing the optimiser's steps. The lowest in this cell needn't be the real surface's form, nor one that it can reach.", "known_errors": "This kind's check against measurements passed for structures, and missed for energies and levels. In r²SCAN+rVV10, 25 bond lengths of adatoms on metals, Si and Ge were off by a mean 1.3% (0.03 Å), and the commonest site was right in all 30 layers, though for I on Ni(100) the lowest structure was a rebuilt one, and not the measured overlayer. It overbound H, O, Cl and I on metals by a mean 12% of the bond to the free atom (0.41 eV in 14 cases, against a mark of 8%), and by 28% in the four with a halogen. On those 14, rev-vdW-DF2 erred by 12% and RPBE by 5%. They take the lowest calculated coverage, which can be below the measured one. In r²SCAN+rVV10, eight changes of a work function, ionisation energy or electron affinity were off by a mean 38% (0.51 eV, against a mark of 25%), and 11 of 12 measured signs were right. The largest error was 87% (2.6 eV), for O on diamond, where the search found a rebuilt layer that the real surface needn't have. Against nine measured enthalpies of reactions among main-group gases, the bare electronic energies were off by a mean 2% (0.16 eV) in r²SCAN+rVV10, 8% in RPBE, 5% in rev-vdW-DF2 and 2% in HSE06. Against four of tungsten's fluorides, which also lack spin–orbit coupling, r²SCAN+rVV10 overbound by a mean 7% (0.9 eV). Removal energies haven't been checked against measurements, and aren't etch rates. They can jump by several eV between coverages, with how well the hole heals. Of about 1,600 whose remaining atoms another calculation also reached, a fifth were over 10% lower with the rest in its lowest known form. RPBE's removal energies can be far below the others'. In one test each on Si, TiN and HfO₂, relaxing the slabs in RPBE at its own volume raised them by 1, 5 and 19% (up to 0.65 eV), which closed under a fifth of that difference. A second search, twice as hard and from another seed, ended over 0.05 eV a cell above or below the first in 3 of 78 plain overlayers, and in 33 of 76 rebuilt layers. Those 33 differed by a median 3% of the mean reaction energy (0.04 eV), and four by over 10%. On the same structures and one k-point, VASP differed from our DFT code by a mean 0.7% in both 173 reaction energies (0.01 eV) and 100 removal energies (0.03 eV). ", "doubts": ["Some of these results are doubtful; see the notes after them."], "lowest_structure_in_r²SCAN+rVV10": "The added atoms lie on the surface, and break none of its back bonds. These changes count from a shifted, turned or mirrored copy of the starting surface, which is nearer to this structure.", "reaction_energies_eV (negative is downhill)": [{"reaction": "1/2 Cl₂(g) → Cl(surface)", "mean_from_the_starting_surface": {"r²SCAN+rVV10": -3.47, "RPBE": -2.84, "rev-vdW-DF2": -3.16}, "methods_on_its_sign": "they agree", "mean_from_2_to_4_in_the_cell": {"r²SCAN+rVV10": -3.45, "RPBE": -2.81, "rev-vdW-DF2": -3.14}}, {"reaction": "Cl(g) → Cl(surface)", "mean_from_the_starting_surface": {"r²SCAN+rVV10": -4.78, "RPBE": -4.13, "rev-vdW-DF2": -4.58}, "methods_on_its_sign": "they agree"}, {"reaction": "HCl(g) → Cl(surface) + 1/2 H₂(g)", "mean_from_the_starting_surface": {"r²SCAN+rVV10": -2.51, "RPBE": -1.93, "rev-vdW-DF2": -2.3}, "methods_on_its_sign": "they agree"}], "taking_off_an_atom": {"about": "The energy to take one atom of the surface into the gas, alone or with ligands from within 5 Å. PET-MAD-S ranked up to 12 unlike atoms that have enough within that reach, mostly with only their own and the nearest others, and DFT relaxed what the easiest of those left behind. That had no further search, so each value is an upper bound on its reaction's energy in this cell. A lone atom was taken from a modified site. Bonds and moves are net changes, since a like atom can drop into the hole. Only these products were tried.", "from_this_surface": [{"leaves_as": "Mo(g)", "its_unpaired_electrons_in_r²SCAN+rVV10": 6, "energy_eV": {"r²SCAN+rVV10": 7.0, "RPBE": 6.49, "rev-vdW-DF2": 7.51}, "methods_on_the_sign": "they agree", "bonds_cut": {"Mo–Mo": 6, "Mo–Cl": 1}, "net_bonds_gained_by_the_rest": {"Mo–Mo": -2}, "atoms_tried": 1, "largest_move_of_the_rest_Å": 1.6, "doubts": ["Some of these results are doubtful; see the notes after them."], "with_the_rest_in_its_lowest_known_form": {"about": "Another calculation reached a lower structure of the remaining atoms, by taking MoCl₄ off the surface with added Cl (8 in the cell). Getting there from this one may take several hops, which weren't calculated.", "energy_eV": {"r²SCAN+rVV10": 6.76, "RPBE": 6.5, "rev-vdW-DF2": 7.36}, "doubts": ["Some of these results are doubtful; see the notes after them."], "notes_on_the_results": {"doubts": ["It's magnetic in r²SCAN+rVV10 (11.9 μB over all atoms) but hardly or not at all in RPBE, so that may be r²SCAN's known excess of magnetism."]}}, "notes_on_the_results": {"doubts": ["It's magnetic in r²SCAN+rVV10 (12.3 μB over all atoms) but hardly or not at all in RPBE, so that may be r²SCAN's known excess of magnetism."]}}], "from_the_starting_surface": [{"leaves_as": "Mo(g)", "its_unpaired_electrons_in_r²SCAN+rVV10": 6, "energy_eV": {"r²SCAN+rVV10": 6.42, "RPBE": 5.95, "rev-vdW-DF2": 7.12}, "methods_on_the_sign": "they agree", "bonds_cut": {"Mo–Mo": 6}, "atoms_tried": 3, "largest_move_of_the_rest_Å": 0.22, "doubts": ["Some of these results are doubtful; see the notes after them."], "notes_on_the_results": {"doubts": ["It's magnetic in r²SCAN+rVV10 (11.4 μB over all atoms) but hardly or not at all in RPBE, so that may be r²SCAN's known excess of magnetism."]}}]}, "the_modified_layer": {"about": "All in r²SCAN+rVV10, as means over each group. For the surface's own atoms, two numbers are the values before and after the modification. Bonds are judged by distance. A back bond joins two of the starting surface's atoms, other than H and terminal groups, and counts as broken once it's 25% longer or another atom has gone into it. ICOHP (more negative for a stronger covalent bond, and not a bond energy) and the bond order ICOBI come from our DFT code's own, still provisional projection, and compare only between bonds of the same elements. Bader's charges are left out where their basins are in doubt. Löwdin's depend on the projection, and show only trends.", "added_atoms": [{"atoms": "4 Cl, bonded to 2 Mo", "height_over_those_Å": 2.1, "Bader_charge_e": -0.62, "Löwdin_charge_e": -0.32, "Cl–Mo": {"length_Å": 2.482, "ICOHP_eV": -2.6, "ICOBI": 0.39}}], "lowest_and_highest_added_atom_over_the_starting_top_Å": [2.17, 2.17], "mean_distance_to_the_nearest_like_added_atom_Å": {"Cl": 4.44}, "the_surface's_atoms": [{"atoms": "8 Mo, bonded to 1 Cl of the added atoms", "rise_Å": 0.07, "Bader_charge_e": [-0.1, 0.25], "change_of_Löwdin_charge_e": 0.2, "back_bonds_an_atom": {"before": 6.0, "kept": 6.0}, "kept_back_bonds": {"to": "Mo", "length_Å": [2.713, 2.723], "ICOHP_eV": [-2.18, -2.13], "ICOBI": [0.605, 0.605]}}], "broken_back_bonds_in_the_cell": 0, "the_cell's_net_and_summed_absolute_moments_μB": {"before": [6.67, 10.8], "after": [7.29, 11.5], "note": "9.2 of that last sum lies on the held atoms at the slab's back, and not in the modified layer."}}, "levels_eV": {"work_function_before_and_after": {"r²SCAN+rVV10": [4.15, 5.0], "RPBE": [3.91, 4.81], "rev-vdW-DF2": [4.36, 5.12]}, "its_change": {"r²SCAN+rVV10": 0.85, "RPBE": 0.9, "rev-vdW-DF2": 0.76}}, "other_structures": {"others_that_r²SCAN+rVV10_relaxed_to_within_0.01_to_0.2_eV_a_cell": 0}, "structure": {"about": "Relaxed in r²SCAN+rVV10, in Cartesian Å, and without its 32 deepest atoms.", "cell": [[8.893, 0.0, 0.0], [0.0, 8.893, 0.0], [0.0, 0.0, 29.0]], "added": ["Cl 7.79 5.55 13.48", "Cl 3.34 5.55 13.47", "Cl 7.79 1.11 13.47", "Cl 3.34 1.10 13.47"], "others": ["Mo 8.60 6.60 11.38", "Mo 4.15 6.60 11.38", "Mo 8.60 2.15 11.38", "Mo 6.97 4.51 11.38", "Mo 4.15 2.15 11.37", "Mo 6.96 0.07 11.37", "Mo 2.52 4.51 11.37", "Mo 2.52 0.07 11.37", "Mo 6.65 6.67 9.86", "Mo 2.21 6.67 9.86", "Mo 2.21 2.23 9.86", "Mo 0.01 4.44 9.86", "Mo 4.46 4.44 9.86", "Mo 0.01 8.89 9.85", "Mo 6.65 2.23 9.85", "Mo 4.46 8.89 9.85", "Mo 0.00 6.67 8.26", "Mo 6.67 4.45 8.26", "Mo 4.45 6.67 8.26", "Mo 2.22 4.45 8.26", "Mo 4.45 2.22 8.26", "Mo 6.67 8.89 8.26", "Mo 2.22 8.89 8.26", "Mo 0.00 2.22 8.26"]}, "notes_on_the_results": {"doubts": ["It's magnetic in r²SCAN+rVV10 (11.5 μB over all atoms) but hardly or not at all in RPBE, so that may be r²SCAN's known excess of magnetism.", "Of the starting surface: It's magnetic in r²SCAN+rVV10 (10.8 μB over all atoms) but hardly or not at all in RPBE, so that may be r²SCAN's known excess of magnetism."]}, "run_times": ["r²SCAN+rVV10 relaxation of the starting surface in our DFT code, with other functionals' single points (56 atoms): 2,791 s on 32 vCPUs (AMD EPYC).", "r²SCAN+rVV10 relaxations of a gas in our DFT code, with other functionals' single points, 5 runs (1 to 2 atoms): 29 to 924 s each on 8 vCPUs (AMD EPYC).", "relaxations with the treatment undone, on the learned potential PET-MAD-S (1.6): 18 s on 32 vCPUs (AMD EPYC 9755).", "r²SCAN+rVV10 relaxations of the surfaces that products leave behind, in our DFT code, with other functionals' single points, 2 runs (55 to 59 atoms): 1,841 to 1,928 s each on 32 vCPUs (AMD EPYC).", "basin hopping on the learned potentials PET-MAD-XS and PET-MAD-S (1.6), 2 runs (60 atoms): 511 to 715 s each on 16 vCPUs (AMD EPYC, Intel Xeon).", "r²SCAN+rVV10 relaxations of a coverage's candidates in our DFT code, with other functionals' single points (60 atoms): 5,758 s on 32 vCPUs (AMD EPYC).", "relaxations with a learned potential, and not DFT (60 atoms): 1 s on one shared H100."]}